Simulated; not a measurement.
{"formula": "SrGeIrO6", "space_group": "P-31c", "property": "refractive index and optical absorption", "method": {"name": "r²SCAN by independent particles, moved to HSE06's gap, without excitons, local fields, phonons or spin–orbit coupling", "program": "dft", "known_error": "We have no test on magnets, and in our tests on 54 other crystals with direct gaps over 1.2 eV, it missed the refractive index measured below the gap by 3% on average."}, "notes": ["Spin–orbit coupling, which is left out, may change the gap and this spectrum.", "The onsets share the error of HSE06's gap. In our one test on a magnet of a 4d or 5d metal HSE06's gap was about 2 eV wider than the measured one, and in 44 magnetic insulators of 3d metals it missed by 0.7 eV on average.", "The remaining notes are on the crystal's structure and ground state.", "The magnetic orders were compared without spin–orbit coupling, which is strong on Ir, and can change which is lowest.", "r²SCAN can choose the wrong magnetic order, or give one to a crystal that really has none."], "caution": "Some of these results are doubtful; see the notes after them.", "structure": {"cell": {"a": 5.082, "c": 10.805}, "sites": [["Sr", "2b", 0, 0, 0], ["Ge", "2c", "1/3", "2/3", 0.25], ["Ir", "2d", "2/3", "1/3", 0.25], ["O", "12i", 0.0042, 0.3779, 0.1524]], "relaxed_in": "r²SCAN", "starting_structure": "a calculated one from the Alexandria database"}, "values": {"refractive_index_at_long_wavelengths": 2.32, "electronic_permittivity": 5.43, "refractive_index_at_589_nm": 2.96, "refractive_index_at_589_nm_by_polarisation": {"across c": 3.35, "along c": 2.29}, "birefringence_at_long_wavelengths": 0.363, "birefringence_at_589_nm": 1.637, "abbe_number": null, "onset_of_direct_absorption_at_1_per_μm_eV": 1.86, "onset_above_band_gap_eV": 0.12, "onset_of_direct_absorption_at_10_per_μm_eV": 2.15, "direct_absorption_at_589_nm_per_μm": 7.5, "efficiency_of_an_ideal_solar_cell_0.5_μm_thick_by_direct_absorption_percent": 23.8}, "ground_state": {"method": "r²SCAN", "program": "dft", "energy_above_hull_meV_per_atom": 4, "magnetic_order": "antiferromagnetic", "kind_of_order_is_decided_in_this_method": null}, "notes_on_the_results": {"notes": ["Every transition is moved up by 1.21 eV, which makes the least direct gap 1.83 eV, as in HSE06. The band gap in HSE06 is 1.74 eV, and without phonons nothing is absorbed between the two.", "The transition across r²SCAN's least direct gap is weak: its Kane energy 2|p|²/m is 0.04 eV, as a mean over polarisations (0.05 across c and 0.04 along c). That is summed over the 2 transitions within about 0.03 eV of the lowest. No transition at that point up to 3.0 eV higher has a mean Kane energy of 1 eV.", "Some polarisation reaches 1 per μm at 1.84 eV, and at 1.94 eV all of them do, a spread of 0.10 eV. By axis, it is first reached at 1.86 eV across c and 1.87 eV along c.", "Up to 9 eV, the mean ε₂, smoothed, has 5 peaks, of which the lowest in energy and the most prominent are 4.7 at 2.6 eV, 4.6 at 3.5 eV, 5.4 at 7.8 eV and 4.1 at 8.8 eV.", "Light of 589 nm lies above the direct gap, so the index there is the real part of a complex one, which we haven't tested and which can change fast with the wavelength. The mean index rises by 0.0631 from 656 to 486 nm, for an Abbe number of 31.0, which doesn't count, since the crystal absorbs at or near those wavelengths.", "The mean indices, the absorption, its onsets and the efficiency are from n and k averaged over the three principal polarisations, whose permittivities are the eigenvalues of the complex tensor. The electronic permittivity is the mean of those eigenvalues in the static limit, and so needn't be the mean index squared. At 589 nm the three polarisations have indices of 2.29, 2.66 and 3.93, and coefficients 4πk/λ of 1.4, 3.2 and 18 per μm. The calculated state has less symmetry than the space group, so the principal polarisations aren't those that the space group singles out, and this spectrum is that of one domain. A figure across c is from ε averaged over that plane. The onsets that are given for single polarisations are for linear ones, which needn't be these. Where the polarisations differ much, a real film or powder can be far from their mean, depending on its grains' size and orientation.", "Sunlight (AM1.5G) offers 21.3 mA/cm² above the band gap of 1.74 eV, of which a film 500 nm thick on a mirror, with no reflection at its front, absorbs 18.0 by direct transitions. With only the radiative loss of a perfect absorber with that gap, a film's efficiency would be 23.8%. That is as uncertain as the absorption near the edge.", "The shift exceeds the gap that it corrects, so the strength of the absorption near the edge is uncertain. Where that absorption is strong, the index is uncertain too, even at long wavelengths. In a magnet one shift for all transitions is crude, and those within an ion's own shell, which colour many such crystals, are missing. Its magnetic order, with its orbitals, has less symmetry than the given structure, and so adds to any difference between polarisations. Domains, or warmth, would average that part out. If p, d or f levels of Ir form a band edge, spin–orbit coupling mixes them, which can brighten a weak or forbidden transition, though not one that parity forbids, and can shrink the spread between polarisations.", "The order of its spins splits polarisations that the given structure makes alike, so the spread of the onsets is unsure, and the birefringence may owe something to that order.", "HSE06 can hold up moments and open a false gap in a compound of a 4d or 5d metal that is really a metal, as many ruthenates and molybdates are.", "The remaining notes are on the crystal's structure and ground state.", "Without a U, the gap in r²SCAN of a compound with moments on an open d shell can be several times too narrow."]}, "run_times": {"this_property": ["HSE06 single point with band energies (36 atoms, 16 k-points, bands at 5 k-points, spin-polarised): 2.0 min on 16 vCPUs (AMD EPYC).", "r²SCAN single point with independent-particle optics, 2 runs (36 atoms, 90 k-points, spin-polarised): 1.7 min (1 k-point for the optics, 86 empty bands) and 40 min (145 empty bands) on 16 vCPUs (AMD EPYC).", "Together these used 12 vCPU-hours."]}}